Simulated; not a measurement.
{"formula": "CaInF5", "space_group": "C2/c", "property": "phonon spectrum", "method": {"name": "harmonic phonons by finite displacements in r²SCAN", "program": "The DFT code for the forces and phonopy 4.13 for the interpolation, with our own scripts for the force constants and sums", "known_error": "In our tests of r²SCAN on insulators without moments, the highest optical frequency at Γ, without any longitudinal shift, was typically 1.3% from the measured one (91 crystals) and the entropy at 298 K 1.2% (62), with nine in ten within about 6 and 4%, but one soft polar mode was 30% too low."}, "notes": ["The force constants are from frozen waves at 6 distinct wavevectors, on a superlattice that is at least 11 Å across.", "The LO–TO splitting is from Born charges and ε∞ found by perturbation theory with r²SCAN.", "The optical frequencies at Γ are without the shift of the longitudinal modes.", "The sums over the modes are given whether or not the crystal survives to each temperature, and leave out anharmonicity and thermal expansion.", "An instability between the calculated wavevectors could be missed, as could a weak one to a uniform strain.", "The Debye temperature is that of a Debye spectrum with the same mean frequency, and can lie far from the usual one, which rests on the sound waves.", "The dispersion's lines are in the reciprocal axes of the conventional cell, and run from Γ up to the wave that doubles the primitive cell. A point with * is interpolated, which is least sure for the lowest branches, and can make a real mode imaginary. At ζ = 0 the longitudinal modes have their shift for that direction.", "Wavevectors q are in the reciprocal axes of the conventional cell.", "The remaining notes are on the crystal's structure and ground state.", "The gap of a halide in r²SCAN is typically 25 to 35% too narrow, by our tests."], "values": {"has_imaginary_modes": false, "highest_frequency_cm-1": 627, "optical_frequencies_at_gamma_cm-1": [46, 48, 69, 73, 97, 107, 124, 127, 132, 135, 138, 156, 170, 182, 185, 188, 193, 195, 197, 206, 217, 222, 229, 246, 262, 262, 287, 290, 329, 419, 423, 433, 448, 450, 513, 530, 549, 551, 581], "highest_longitudinal_frequency_at_gamma_cm-1": 627, "frequencies_at_zone_boundary_cm-1": {"q = (1/2, 1/2, 0)": [25, 55, 60, 72, 87, 94, 98, 107, 110, 113, 120, 127, 136, 143, 149, 157, 164, 170, 171, 180, 190, 195, 215, 217, 226, 235, 257, 283, 286, 294, 304, 329, 384, 411, 464, 471, 486, 517, 529, 563, 575, 576], "q = (1, 0, 0)": [39, 40, 51, 60, 65, 78, 93, 100, 103, 113, 131, 142, 143, 148, 156, 165, 177, 178, 178, 188, 193, 193, 203, 207, 217, 235, 244, 264, 266, 294, 336, 351, 419, 433, 451, 451, 477, 513, 530, 550, 561, 581], "q = (1/2, 1/2, 1/2)": [55, 68, 73, 77, 80, 88, 92, 98, 102, 104, 119, 125, 135, 135, 160, 165, 167, 171, 191, 195, 197, 200, 212, 215, 230, 234, 250, 251, 289, 297, 308, 322, 393, 416, 457, 475, 485, 496, 544, 552, 574, 581], "q = (0, 0, 1/2)": [55, 55, 59, 59, 70, 70, 83, 83, 100, 100, 123, 123, 138, 138, 160, 160, 184, 184, 190, 190, 208, 208, 216, 216, 248, 248, 263, 263, 276, 276, 310, 310, 424, 424, 448, 448, 480, 480, 554, 554, 581, 581], "q = (1, 0, 1/2)": [63, 63, 70, 70, 86, 86, 92, 92, 113, 113, 130, 130, 142, 142, 153, 153, 166, 166, 182, 182, 191, 191, 218, 218, 227, 227, 262, 262, 303, 303, 312, 312, 436, 436, 443, 443, 485, 485, 543, 543, 581, 581]}, "dispersion_cm-1": {"(ζ, 0, 0)": {"ζ = 0": [0, 0, 0, 46, 48, 69, 73, 97, 107, 124, 127, 132, 135, 138, 156, 172, 182, 185, 188, 193, 195, 206, 215, 222, 229, 235, 246, 262, 262, 287, 307, 329, 419, 423, 433, 448, 450, 513, 549, 551, 581, 627], "ζ = 1/2*": [28, 29, 40, 64, 65, 73, 76, 106, 108, 113, 119, 132, 141, 145, 159, 161, 171, 182, 192, 195, 198, 199, 206, 207, 217, 229, 261, 265, 290, 297, 298, 332, 419, 433, 441, 444, 477, 514, 529, 546, 580, 603], "ζ = 1": [39, 40, 51, 60, 65, 78, 93, 100, 103, 113, 131, 142, 143, 148, 156, 165, 177, 178, 178, 188, 193, 193, 203, 207, 217, 235, 244, 264, 266, 294, 336, 351, 419, 433, 451, 451, 477, 513, 530, 550, 561, 581]}, "(0, ζ, 0)": {"ζ = 0": [0, 0, 0, 46, 48, 69, 73, 98, 107, 124, 132, 135, 138, 156, 158, 170, 182, 185, 189, 195, 197, 206, 206, 217, 222, 230, 246, 262, 287, 290, 290, 348, 419, 423, 433, 450, 513, 520, 530, 549, 560, 581], "ζ = 1/2*": [45, 47, 57, 75, 83, 97, 97, 101, 110, 117, 118, 127, 137, 145, 147, 152, 166, 182, 188, 191, 192, 198, 198, 205, 218, 240, 244, 264, 283, 299, 324, 333, 385, 425, 452, 463, 515, 516, 530, 549, 562, 575], "ζ = 1": [39, 40, 51, 60, 65, 78, 93, 100, 103, 113, 131, 142, 143, 148, 156, 165, 177, 178, 178, 188, 193, 193, 203, 207, 217, 235, 244, 264, 266, 294, 336, 351, 419, 433, 451, 451, 477, 513, 530, 550, 561, 581]}, "(0, 0, ζ)": {"ζ = 0": [0, 0, 0, 46, 48, 69, 74, 97, 120, 124, 127, 135, 137, 147, 156, 174, 182, 185, 188, 193, 195, 199, 206, 222, 229, 246, 262, 262, 279, 287, 308, 329, 419, 423, 448, 449, 450, 522, 549, 551, 575, 581], "ζ = 1/4*": [30, 41, 51, 53, 59, 68, 72, 95, 102, 117, 121, 128, 140, 150, 151, 172, 181, 188, 189, 194, 195, 201, 219, 224, 226, 250, 260, 266, 274, 285, 307, 322, 422, 424, 448, 449, 458, 507, 552, 553, 577, 582], "ζ = 1/2": [55, 55, 59, 59, 70, 70, 83, 83, 100, 100, 123, 123, 138, 138, 160, 160, 184, 184, 190, 190, 208, 208, 216, 216, 248, 248, 263, 263, 276, 276, 310, 310, 424, 424, 448, 448, 480, 480, 554, 554, 581, 581]}}, "density_of_states": {"bin_width_cm-1": 40, "percent_of_modes": [1, 11, 13, 12, 14, 11, 7, 6, 2, 1, 4, 5, 4, 5, 5, 0]}, "mean_frequency_cm-1": 246, "mean_frequency_by_element_cm-1": {"Ca": 223, "In": 190, "F": 262}, "debye_temperature_of_the_mean_frequency_K": 473, "widest_gap_cm-1": 33, "branch_groups": [{"branches": 32, "range_cm-1": [0, 351], "kinetic_energy_percent": {"F": 65, "Ca": 18, "In": 17}}, {"branches": 10, "range_cm-1": [384, 627], "kinetic_energy_percent": {"F": 91}}], "zero_point_energy_meV_per_atom": 45.8, "vibrational_free_energy_meV_per_atom": {"50 K": 45, "100 K": 42, "200 K": 27, "298 K": 2, "600 K": -113, "1000 K": -324}, "vibrational_entropy_J_per_K_mol_atoms": {"50 K": 3.0, "100 K": 9.1, "200 K": 20.0, "298 K": 28.1, "600 K": 44.2, "1000 K": 56.6}, "isochoric_heat_capacity_J_per_K_mol_atoms": {"50 K": 5.7, "100 K": 12.3, "200 K": 18.8, "298 K": 21.6, "600 K": 24.0, "1000 K": 24.6}, "isochoric_specific_heat_at_298_K_J_per_g_K": 0.604, "mean_on_site_force_constant_N_per_m": {"Ca": 137, "In": 371, "F": 109}, "rms_displacement_along_one_axis_at_298_K_Å": {"Ca": 0.097, "In": 0.085, "F": 0.159}, "rms_displacement_along_one_axis_at_0_K_Å": {"Ca": 0.049, "In": 0.035, "F": 0.075}, "rms_displacement_by_axis_at_298_K_Å": {"Ca": {"a": 0.09, "b": 0.095, "c": 0.108}, "In": {"a": 0.083, "b": 0.089, "c": 0.084}, "F": {"a": 0.158, "b": 0.152, "c": 0.17}}}, "structure": {"cell": {"a": 9.325, "b": 6.735, "c": 7.945, "beta": 115.2}, "sites": [["Ca", "4e", 0, 0.4613, 0.25], ["In", "4a", 0, 0, 0], ["F", "4e", 0, 0.1044, 0.25], ["F", "8f", 0.0122, 0.3052, 0.9661], ["F", "8f", 0.2397, 0.025, 0.6255]], "relaxed_in": "r²SCAN", "starting_structure": "a calculated one, made by putting other elements into a structure from the Materials Project or the Crystallography Open Database and relaxing it with the learned potential PET-OMat"}, "ground_state": {"method": "r²SCAN", "program": "dft", "energy_above_hull_meV_per_atom": 32, "magnetic_order": "none"}, "notes_on_the_results": {"notes": ["The zone's boundary is listed only where a wave doubles the cell. The softest mode there has 100% of its kinetic energy on F. F moves furthest."]}, "run_times": {"this_property": ["r²SCAN single point, 27 runs (14 atoms, 4×4×4 k-mesh): 12 to 17 s each on 4 vCPUs (AMD EPYC), summing to 7.0 min.", "r²SCAN single point, 81 runs (28 atoms, 32 k-points): 10 to 16 s each on 16 vCPUs (AMD EPYC), summing to 17 min.", "r²SCAN DFPT permittivity and Born charges with their ground state (14 atoms, 48 k-points, further k-points of its own for the field's response): 9 s on 16 vCPUs (AMD EPYC).", "phonopy, phonon spectrum and thermal properties from given force constants (14 atoms): 4 s on 4 vCPUs (AMD EPYC).", "phonopy, phonon density of states from given force constants (14 atoms): 3 s on 4 vCPUs (AMD EPYC).", "phonopy, phonon dispersion from given force constants (14 atoms): 2 s on 4 vCPUs (AMD EPYC).", "Together these used 5.1 vCPU-hours."]}}